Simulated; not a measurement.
{"material": "La2RhSi3", "space_group": "P6/mmm (191)", "method": "Plane-wave PAW DFT in our DFT code, on a perfect, fully ordered crystal, which may really be disordered, or stable only at another pressure or temperature. The main method, r²SCAN, relaxed it at 0 K within its space group, and searched its primitive cell for a lower electronic or magnetic state. Its Fermi surface is in r²SCAN, PBEsol, LAK (the meta-GGA of Lebeda, Aschebrock and Kümmel), HSE06 and r²SCAN with spin–orbit coupling, all from that structure and any moments, with no further search. Spin–orbit coupling is left out unless it's named. The interpolated bands were cut into sheets at a row of energies, for a thermal mean at 295 K, and Chambers's formula was summed over the electrons' semiclassical orbits on them, without magnetic breakdown. Except in any section on phonons, the scattering isn't calculated. Every state is assumed to have either the same mean free path λ or the same relaxation time, whose size then cancels from the weak-field Hall coefficient. In r²SCAN, PBEsol, LAK, HSE06 and r²SCAN with spin–orbit coupling the sheets are the program's coarser ones, since the run with the usual ones failed. The Hall tensors for assumed scattering in r²SCAN, PBEsol, LAK, HSE06 and r²SCAN with spin–orbit coupling, at 295 K, and any bands' parts of them, come instead from further runs, in which our own code summed the weak-field limit of Chambers's formula over the sheets' triangles, with no orbits. Those sheets were cut at the usual accuracy, though in r²SCAN, PBEsol, LAK, HSE06 and r²SCAN with spin–orbit coupling without the program's optional refinement.", "definitions": "The Hall tensor R is that of E = (R B) × J, and is negative for electrons. Its mean is a third of its trace. The Hall density is 1/|eR|, from that mean, and counts the carriers only for a single round pocket. ρλ is the resistivity times an equal path, and its mean is that of the mean conductivity. The Hall mobility is the size of the mean R over the mean resistivity, so in an anisotropic metal it mixes directions. It's left out where the anisotropy is extreme, or puts it above the mobility for every choice of axes. The ballistic conductance is per area of the named plane. x lies along a, y in the plane of a and b, and z at right angles to both.", "tests": "Our tests, as shares of a Hall tensor's largest component (or of 0.5e-10 m³/C, if that is more), for assumed scattering: in the main method, finer meshes and sheets moved about 4,000 metals' tensors at 0 K by a median 0.3%, about one in 100 by over 10%, and the worst by 56%. Our own sum over the triangles stands in for the orbits where the usual sheets failed, where ρλ differs over tenfold between directions, or where the tensors at 0 and 295 K lie very far apart. In PBEsol, VASP with BoltzTraP2 repeated 131 cells of up to 8 atoms within a median 2.5% for equal paths and 5% for equal times, though a tenth were over about 20% off, and the worst 73%. The finer settings moved the mean transverse magnetoresistance at 100 T nm by a median 0.3% of itself and up to 20%, where it's over 0.001%. HSE06's k-mesh is twice as coarse as the others', and neither it nor the phonons' meshes were tested.", "lab_check": "Our Hall coefficients missed their lab check, which was fixed beforehand for equal paths. In 15 nonmagnetic compounds at room temperature, two of them silicides and none an aluminide, the main method's differed from the measured ones by a median 59%, with one sign wrong, and 5 of 14 elements' signs were wrong too. For equal times the compounds' differed by 57%, with no sign wrong. With the phonons' own scattering they differed by 39%, with no sign wrong, in the 14 that gave a value. Most of the measurements are of films or were read off figures, and three doubtful ones were left out. Other studies of three of our worst misses, which we looked for only afterwards, differ from those used by up to tenfold and lie nearer to ours, so these figures may overstate our errors up to twofold.", "doubts": ["Some of these results are doubtful; see the notes after them."], "with_the_phonons'_scattering": "Its phonons weren't calculated, so its stability is unchecked too.", "Hall_coefficient_at_295_K_for_assumed_scattering_1e-10_m3_C": {"r²SCAN": {"equal_mean_free_paths": {"field along a": -2.27, "field along c": 22.3, "mean": 5.91}, "equal_relaxation_times": {"field along a": -1.52, "field along c": 32.4, "mean": 9.79}}, "PBEsol": {"equal_mean_free_paths": {"field along a": -1.49, "field along c": 24.4, "mean": 7.13}, "equal_relaxation_times": {"field along a": -0.803, "field along c": 32.2, "mean": 10.2}}, "LAK": {"equal_mean_free_paths": {"field along a": -3.22, "field along c": 21.3, "mean": 4.97}, "equal_relaxation_times": {"field along a": -1.94, "field along c": 32.1, "mean": 9.42}}, "HSE06": {"equal_mean_free_paths": {"field along a": -0.223, "field along c": 24.6, "mean": 8.04}, "equal_relaxation_times": {"field along a": 0.323, "field along c": 37.3, "mean": 12.7}}, "r²SCAN with spin–orbit coupling": {"equal_mean_free_paths": {"field along a": -2.15, "field along c": 23.2, "mean": 6.29}, "equal_relaxation_times": {"field along a": -1.53, "field along c": 33.5, "mean": 10.1}}}, "its_mean_for_equal_paths": {"sign": "All 5 methods with a value have it positive, though they share that assumption.", "range_across_methods_1e-10_m3_C": 3.07, "as_percent_of_their_mean_size": 47.0}, "from_that_mean": {"r²SCAN": {"sign": "as of holes", "Hall_density_1e22_per_cm3": 1.06, "Hall_density_per_atom": 0.229, "Hall_mobility_for_each_nm_of_path_cm2_V_s": 1.9}, "PBEsol": {"sign": "as of holes", "Hall_density_1e22_per_cm3": 0.876, "Hall_density_per_atom": 0.19, "Hall_mobility_for_each_nm_of_path_cm2_V_s": 2.37}, "LAK": {"sign": "as of holes", "Hall_density_1e22_per_cm3": 1.26, "Hall_density_per_atom": 0.273, "Hall_mobility_for_each_nm_of_path_cm2_V_s": 1.56}, "HSE06": {"sign": "as of holes", "Hall_density_1e22_per_cm3": 0.777, "Hall_density_per_atom": 0.169, "Hall_mobility_for_each_nm_of_path_cm2_V_s": 2.48}, "r²SCAN with spin–orbit coupling": {"sign": "as of holes", "Hall_density_1e22_per_cm3": 0.992, "Hall_density_per_atom": 0.215, "Hall_mobility_for_each_nm_of_path_cm2_V_s": 1.99}}, "by_band_in_r²SCAN_for_equal_paths": {"about": "The bands near the Fermi level, upwards in energy, but for those with next to no part. Two that a screw axis sticks together on a face of the zone count as one.", "bands": [{"percent_of_the_conductivity": 8.1, "part_of_the_mean_Hall_coefficient_1e-10_m3_C": 4.37}, {"percent_of_the_conductivity": 45.6, "part_of_the_mean_Hall_coefficient_1e-10_m3_C": 12.3}, {"percent_of_the_conductivity": 43.6, "part_of_the_mean_Hall_coefficient_1e-10_m3_C": -9.07}, {"percent_of_the_conductivity": 2.7, "part_of_the_mean_Hall_coefficient_1e-10_m3_C": -1.72}]}, "magnetoresistance": {"about": "The rise of the resistivity in a field, in % and to no finer than 0.001, for equal paths. It depends only on the field times the path. A mean is over fields and currents along x, y and z. These values have no lab check.", "transverse_mean": {"r²SCAN": {"100 T nm": 4.5, "1000 T nm": 94.0}, "PBEsol": {"100 T nm": 4.3, "1000 T nm": 91.0}, "LAK": {"100 T nm": 4.7, "1000 T nm": 99.0}, "HSE06": {"100 T nm": 4.3, "1000 T nm": 93.0}, "r²SCAN with spin–orbit coupling": {"100 T nm": 4.2, "1000 T nm": 93.0}}, "longitudinal_mean": {"r²SCAN": {"100 T nm": 2.6, "1000 T nm": 34.0}, "PBEsol": {"100 T nm": 2.3, "1000 T nm": 31.0}, "LAK": {"100 T nm": 2.7, "1000 T nm": 35.0}, "HSE06": {"100 T nm": 2.3, "1000 T nm": 32.0}, "r²SCAN with spin–orbit coupling": {"100 T nm": 2.3, "1000 T nm": 33.0}}, "in_r²SCAN_at_100_T_nm": {"field along x": {"current along x": 3.1, "current along y": 6.4, "current along z": 5.3}, "field along y": {"current along x": 6.4, "current along y": 3.2, "current along z": 5.3}, "field along z": {"current along x": 1.8, "current along y": 1.8, "current along z": 1.4}}}, "Fermi_surface": {"r²SCAN": {"rho_lambda_1e-16_ohm_m2": {"along a": 35.2, "along c": 25.4, "mean": 31.2}, "mean_speed_1e5_m_s": 4.48, "ballistic_conductance_1e15_S_m2": {"(0001)": 0.262, "(10-10)": 0.215, "(11-20)": 0.219, "(10-11)": 0.261}}, "PBEsol": {"rho_lambda_1e-16_ohm_m2": {"along a": 33.4, "along c": 25.1, "mean": 30.1}, "mean_speed_1e5_m_s": 4.31, "ballistic_conductance_1e15_S_m2": {"(0001)": 0.267, "(10-10)": 0.227, "(11-20)": 0.229, "(10-11)": 0.268}}, "LAK": {"rho_lambda_1e-16_ohm_m2": {"along a": 36.1, "along c": 25.7, "mean": 31.8}, "mean_speed_1e5_m_s": 4.4, "ballistic_conductance_1e15_S_m2": {"(0001)": 0.258, "(10-10)": 0.21, "(11-20)": 0.214, "(10-11)": 0.257}}, "HSE06": {"rho_lambda_1e-16_ohm_m2": {"along a": 38.0, "along c": 24.9, "mean": 32.4}, "mean_speed_1e5_m_s": 5.21, "ballistic_conductance_1e15_S_m2": {"(0001)": 0.263, "(10-10)": 0.203, "(11-20)": 0.206, "(10-11)": 0.258}}, "r²SCAN with spin–orbit coupling": {"rho_lambda_1e-16_ohm_m2": {"along a": 36.1, "along c": 25.4, "mean": 31.7}, "mean_speed_1e5_m_s": 4.4, "ballistic_conductance_1e15_S_m2": {"(0001)": 0.26, "(10-10)": 0.21, "(11-20)": 0.214, "(10-11)": 0.259}}}, "at_0_K": {"Hall_coefficient_1e-10_m3_C": {"r²SCAN": {"equal_mean_free_paths": {"field along a": -2.46, "field along c": 22.9, "mean": 6.0}, "equal_relaxation_times": {"field along a": -2.22, "field along c": 32.7, "mean": 9.44}}}, "largest_change_of_a_component_with_finer_meshes_and_sheets_in_r²SCAN": {"equal_mean_free_paths": {"1e-10_m3_C": 0.02, "percent_of_the_largest_component": 0.1}, "equal_relaxation_times": {"1e-10_m3_C": 0.026, "percent_of_the_largest_component": 0.1}}}, "copper_calculated_likewise": {"Hall_coefficient_at_295_K_1e-10_m3_C": {"with_the_phonons'_scattering": {"r²SCAN": -0.399, "PBEsol": -0.389, "RPBE": -0.477}, "equal_mean_free_paths": {"r²SCAN": -0.357, "PBEsol": -0.358, "LAK": -0.35, "HSE06": -0.375}, "equal_relaxation_times": {"r²SCAN": -0.452, "PBEsol": -0.453, "LAK": -0.444, "HSE06": -0.472}}, "transverse_magnetoresistance_at_100_T_nm_percent": {"r²SCAN": 0.027, "PBEsol": 0.027, "LAK": 0.027, "HSE06": 0.028}}, "structure_in_r²SCAN": {"conventional_cell": {"lengths_A": [8.2944, 8.2944, 4.3703], "angles_deg": [90.0, 90.0, 120.0]}, "primitive_vectors_A": [[8.2944, 0.0, 0.0], [-4.1472, 7.1832, 0.0], [0.0, 0.0, 4.3703]], "fractional_sites": [["La", 0.0, 0.0, 0.0], ["La", 0.5, 0.0, 0.0], ["La", 0.0, 0.5, 0.0], ["La", 0.5, 0.5, 0.0], ["Rh", 0.3333, 0.6667, 0.5], ["Rh", 0.6667, 0.3333, 0.5], ["Si", 0.1667, 0.3335, 0.5], ["Si", 0.6665, 0.8333, 0.5], ["Si", 0.1667, 0.8333, 0.5], ["Si", 0.8333, 0.6665, 0.5], ["Si", 0.3335, 0.1667, 0.5], ["Si", 0.8333, 0.1667, 0.5]]}, "notes_on_the_results": {"doubts": ["In r²SCAN its bands' parts of the mean Hall coefficient for equal paths nearly cancel, so unequal scattering could change even its sign."]}, "run_times": ["r²SCAN relaxation of the crystal, with a search for lower electronic states, in our DFT code (12 atoms): 79 s on 32 vCPUs (AMD EPYC).", "r²SCAN Fermi sheets at 295 K, with their orbits in a magnetic field, in our DFT code, in which at least one calculation stopped for want of memory: 76 s on 16 vCPUs (AMD EPYC).", "r²SCAN Fermi sheets at 295 K, with their orbits in a magnetic field, in our DFT code (12 atoms): 100 s on 16 vCPUs (AMD EPYC).", "r²SCAN Fermi sheets at 0 K, with their orbits in a magnetic field, in our DFT code, 2 runs (12 atoms): 64 to 110 s each on 16 vCPUs (Intel Xeon).", "PBEsol Fermi sheets at 295 K, with their orbits in a magnetic field, in our DFT code, in which at least one calculation stopped for want of memory: 72 s on 16 vCPUs (Intel Xeon).", "PBEsol Fermi sheets at 295 K, with their orbits in a magnetic field, in our DFT code (12 atoms): 134 s on 16 vCPUs (Intel Xeon).", "LAK Fermi sheets at 295 K, with their orbits in a magnetic field, in our DFT code, in which at least one calculation stopped for want of memory: 102 s on 16 vCPUs (Intel Xeon).", "LAK Fermi sheets at 295 K, with their orbits in a magnetic field, in our DFT code (12 atoms): 55 s on 16 vCPUs (AMD EPYC).", "HSE06 Fermi sheets at 295 K, with their orbits in a magnetic field, in our DFT code, in which at least one calculation stopped for want of memory: 269 s on 16 vCPUs (Intel Xeon).", "HSE06 Fermi sheets at 295 K, with their orbits in a magnetic field, in our DFT code (12 atoms): 96 s on 16 vCPUs (Intel Xeon).", "r²SCAN with spin–orbit coupling Fermi sheets at 295 K, with their orbits in a magnetic field, in our DFT code, in which at least one calculation stopped for want of memory: 349 s on 16 vCPUs (Intel Xeon).", "r²SCAN with spin–orbit coupling Fermi sheets at 295 K, with their orbits in a magnetic field, in our DFT code (12 atoms): 88 s on 16 vCPUs (Intel Xeon).", "r²SCAN Fermi sheets at 295 K, for the sum over their triangles, in our DFT code (12 atoms): 48 s on 16 vCPUs (AMD EPYC).", "PBEsol Fermi sheets at 295 K, for the sum over their triangles, in our DFT code (12 atoms): 107 s on 16 vCPUs (Intel Xeon).", "LAK Fermi sheets at 295 K, for the sum over their triangles, in our DFT code (12 atoms): 59 s on 16 vCPUs (AMD EPYC).", "HSE06 Fermi sheets at 295 K, for the sum over their triangles, in our DFT code (12 atoms): 126 s on 16 vCPUs (Intel Xeon).", "r²SCAN with spin–orbit coupling Fermi sheets at 295 K, for the sum over their triangles, in our DFT code (12 atoms): 262 s on 16 vCPUs (Intel Xeon)."]}